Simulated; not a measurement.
{"formula": "Be2SnSiP4", "space_group": "I-4", "property": "orbital make-up of the electronic states", "method": {"name": "r²SCAN, with Löwdin's projections of the states", "program": "our DFT code", "known_error": "In our tests on 61 crystals, our DFT code and VASP agreed within 0.05 eV on a centre and 1 point on a share nine times in ten, but another choice of orbitals often changes a share by 10 to 60% of itself, and typically moves a centre by 0.1 eV, or by 0.3 for an early metal's d and 0.7 for a metal's p."}, "notes": ["Our DFT code projects the states on free atoms' orbitals, made orthogonal by Löwdin's method, and our own script averages over energy, so counts and shares are approximate.", "A shell's centre is the mean energy of the middle 80% of its filled states, over all its element's atoms, and its marks are the means around their 10% and 90% points. Its count includes its share of the bonds, so a formally empty shell has one too.", "Energies are from the valence-band top, and states are counted down to −17 eV. A shell may have gaps between its marks, so its centre is a mean and needn't be a level. Weight in a distant band can pull a mark far out, and the centre too.", "The shares of the highest filled and the lowest empty state are means over any states that are degenerate with them. Those within 0.3 eV can differ, since a flatter band nearby can outweigh that state.", "The rest of the states lies in shells that aren't named, such as most elements' outer s, or in no orbital, as between the atoms.", "These states are calculated without spin–orbit coupling, which would split Sn 5p.", "The remaining notes are on the crystal's structure and ground state.", "The gap in r²SCAN is typically 20 to 30% too narrow, by our tests."], "values": {"filled_shells": {"Sn 5s": {"electrons_per_atom": 1.2, "centre_eV": -7.97, "lower_mark_eV": -12.1, "upper_mark_eV": -4.2}, "Sn 5p": {"electrons_per_atom": 2.2, "centre_eV": null, "lower_mark_eV": null, "upper_mark_eV": -1.3}, "Si 3p": {"electrons_per_atom": 2.4, "centre_eV": null, "lower_mark_eV": null, "upper_mark_eV": -2.2}, "P 3p": {"electrons_per_atom": 3.7, "centre_eV": -3.18, "lower_mark_eV": -6.4, "upper_mark_eV": -1.0}}, "shares_within_0.3_eV_of_the_valence_band_top_percent": {"P 3p": 79, "Sn 5p": 5, "Si 3p": 2, "the rest": 13}, "shares_within_0.3_eV_of_the_conduction_band_bottom_percent": {"P 3p": 38, "Sn 5s": 27, "Si 3p": 6, "Sn 5p": 3, "the rest": 26}, "shares_of_the_highest_filled_state_percent": {"P 3p": 83, "Sn 5p": 4, "Si 3p": 1, "the rest": 12}, "shares_of_the_lowest_empty_state_percent": {"P 3p": 43, "Sn 5s": 36, "Si 3p": 4, "the rest": 17}}, "structure": {"cell": {"a": 5.262, "c": 10.539}, "sites": [["Be", "2a", 0, 0, 0], ["Be", "2c", 0, 0.5, 0.25], ["Sn", "2b", 0, 0, 0.5], ["Si", "2d", 0, 0.5, 0.75], ["P", "8g", 0.2187, 0.2283, 0.1327]], "relaxed_in": "r²SCAN", "starting_structure": "a calculated one from the Open Quantum Materials Database"}, "ground_state": {"method": "r²SCAN", "program": "our DFT code", "energy_above_hull_meV_per_atom": 18, "magnetic_order": "none"}, "notes_on_the_results": {"notes": ["Part of Sn 5p lies far down, among the s bands, which pull its lower mark down to −11.0 eV, and can pull its centre too, which comes out at −4.33 eV, so neither is given as a value.", "Part of Si 3p lies far down, among the s bands, which pull its lower mark down to −11.0 eV, and can pull its centre too, which comes out at −5.22 eV, so neither is given as a value."]}, "run_times": {"this_property": ["Our DFT code, r²SCAN single point with density of states (8 atoms, 6×6×6 k-mesh, 12×12×12 k-mesh for the density of states): 8 s on 16 vCPUs (AMD EPYC)."]}}